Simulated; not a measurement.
{"formula": "C11H11BrN2O2", "space_group": "P2_1", "property": "orbital make-up of the electronic states", "method": {"name": "r²SCAN+rVV10, with Löwdin's projections of the states", "program": "our DFT code", "known_error": "In our tests on 61 crystals, our DFT code and VASP agreed within 0.05 eV on a centre and 1 point on a share nine times in ten, but another choice of orbitals often changes a share by 10 to 60% of itself, and typically moves a centre by 0.1 eV, or by 0.3 for an early metal's d and 0.7 for a metal's p."}, "notes": ["Our DFT code projects the states on free atoms' orbitals, made orthogonal by Löwdin's method, and our own script averages over energy, so counts and shares are approximate.", "A shell's centre is the mean energy of the middle 80% of its filled states, over all its element's atoms, and its marks are the means around their 10% and 90% points. Its count includes its share of the bonds, so a formally empty shell has one too.", "Energies are from the valence-band top, and states are counted down to −12 eV. A shell may have gaps between its marks, so its centre is a mean and needn't be a level. Weight in a distant band can pull a mark far out, and the centre too.", "The shares of the highest filled and the lowest empty state are means over any states that are degenerate with them. Those within 0.3 eV can differ, since a flatter band nearby can outweigh that state.", "The rest of the states lies in shells that aren't named, such as most elements' outer s, or in no orbital, as between the atoms.", "These states are calculated without spin–orbit coupling, which would split Br 4p."], "caution": "Some of these results are doubtful; see the notes after them.", "structure": {"cell": {"a": 5.089, "b": 16.326, "c": 6.547, "beta": 108.14}, "sites": [["C", "2a", 0.0404, 0, 0.3394], ["C", "2a", 0.1236, 0.914, 0.4051], ["C", "2a", 0.1017, 0.0436, 0.1817], ["C", "2a", 0.1258, 0.5529, 0.5762], ["C", "2a", 0.1208, 0.3542, 0.6524], ["C", "2a", 0.1557, 0.6285, 0.6916], ["C", "2a", 0.2496, 0.5441, 0.4163], ["C", "2a", 0.3082, 0.6939, 0.6502], ["C", "2a", 0.3017, 0.3574, 0.8827], ["C", "2a", 0.4004, 0.61, 0.3775], ["C", "2a", 0.4301, 0.6844, 0.4906], ["H", "2a", 0.0215, 0.1655, 0.0699], ["H", "2a", 0.0471, 0.2918, 0.6104], ["H", "2a", 0.2282, 0.911, 0.5789], ["H", "2a", 0.2243, 0.0272, 0.0799], ["H", "2a", 0.2731, 0.894, 0.3264], ["H", "2a", 0.2567, 0.3691, 0.5562], ["H", "2a", 0.2325, 0.4884, 0.3233], ["H", "2a", 0.335, 0.7502, 0.7418], ["H", "2a", 0.3853, 0.4179, 0.9341], ["H", "2a", 0.4637, 0.3113, 0.9179], ["H", "2a", 0.4449, 0.2326, 0.5448], ["O", "2a", 0.341, 0.1593, 0.8301], ["O", "2a", 0.4532, 0.0308, 0.8558], ["N", "2a", 0.016, 0.6204, 0.8369], ["N", "2a", 0.4569, 0.0997, 0.7794], ["Br", "2a", 0.0909, 0.3315, 0.0842]], "relaxed_in": "r²SCAN+rVV10", "starting_structure": "a measured one from the Crystallography Open Database"}, "values": {"filled_shells": {"C 2p": {"electrons_per_atom": 2.8, "centre_eV": -5.26, "lower_mark_eV": -9.3, "upper_mark_eV": -1.5}, "H 1s": {"electrons_per_atom": 0.6, "centre_eV": -6.12, "lower_mark_eV": -10.1, "upper_mark_eV": -3.3}, "O 2p": {"electrons_per_atom": 4.4, "centre_eV": -4.16, "lower_mark_eV": -8.9, "upper_mark_eV": -2.0}, "N 2p": {"electrons_per_atom": 2.6, "centre_eV": -7.14, "lower_mark_eV": -9.7, "upper_mark_eV": -2.2}, "Br 4p": {"electrons_per_atom": 5.1, "centre_eV": -2.64, "lower_mark_eV": -5.4, "upper_mark_eV": -1.9}}, "shares_within_0.3_eV_of_the_valence_band_top_percent": {"C 2p": 82, "N 2p": 14, "H 1s": 2, "O 2p": 1, "Br 4p": 1, "the rest": 1}, "shares_within_0.3_eV_of_the_conduction_band_bottom_percent": {"O 2p": 41, "N 2p": 29, "C 2p": 27, "the rest": 3}, "shares_of_the_highest_filled_state_percent": {"C 2p": 78, "N 2p": 18, "H 1s": 1, "O 2p": 1, "Br 4p": 1, "the rest": 1}, "shares_of_the_lowest_empty_state_percent": {"O 2p": 41, "N 2p": 29, "C 2p": 26, "the rest": 3}}, "ground_state": {"method": "r²SCAN+rVV10", "program": "our DFT code", "energy_above_hull_meV_per_atom": 329, "magnetic_order": "none"}, "notes_on_the_results": {"notes": ["What a shell has below the lowest energy that is counted, as in the 2s bands of N, O and F, is left out, so its count can be short. That limit may run through a band here, so the marks and centres of H 1s may depend on it.", "The remaining notes are on the crystal's structure and ground state.", "Its volume ends 7% smaller than in the measured structure from which it began. The calculation leaves out thermal and zero-point expansion.", "In our tests on crystals of molecules, so narrow a gap in r²SCAN+rVV10 was typically 25 to 40% narrower than HSE06's, which may itself be too narrow."]}, "run_times": {"this_property": ["Our DFT code, r²SCAN+rVV10 single point with density of states (54 atoms, 60 k-points, 432-point k-mesh for the density of states): 1.8 min on 16 vCPUs (AMD EPYC)."]}}